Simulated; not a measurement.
{"material": "P4/mmm MnIr(110) on Pm-3m Ni₃Si(110)", "family": "joints between two conductors", "design": {"substrate": "Ni3Si", "film": "MnIr", "fit": 1}, "method": "One abrupt interface between two stoichiometric slabs in vacuum, at 0 K, with the film strained to the substrate. Indices are on the axes of each space group's standard setting. Each crystal was relaxed beforehand in r²SCAN+rVV10 in VASP. The learned potential PET-MAD ranked its faces and endings, and with D3 chose the arrangement, and but for magnetic metals and some other magnets set the film's thinning and inner displacements and each slab's far face, which DFT holds as they are. r²SCAN+rVV10 in our DFT code (PAW, 480 eV, dipole correction) relaxed up to 6 Å on each side of the interface, and the same atoms of each slab alone, for up to three pairs of endings. The values are those of the pair with the highest work of separation less the cost of its two cuts, which is the potential's less what the bare slabs gain in DFT.", "check_against_measurements": {"summary": "The works were compared with published values for 30 pairs. The 6 pairs of solid elements, whose values rest on estimated surface energies, were 0.27 J/m² off (root mean square), but the 24 of a metal on a carbide, nitride or boride, mostly measured as liquid drops and then raised by 28% (the median by which the solid metals' calculated surface energies exceed their liquids' measured surface tensions), were 1.3 J/m² too high on average, and their differences hardly beat predicting none (1.15 against 1.26 J/m²). The work functions of 41 faces, nearly all of elements, were 0.31 eV off, and 0.11 eV too low on average. Works between other compounds, and the distance, are unchecked. About a fifth of the library was added after this comparison: most of its magnets, ordered alloys and semimetals, every crystal of over 24 atoms, and those with Pr, Nd or a noble gas.", "properties": {"work of separation": {"bar": "missed, with an error in a change of 1.18 J/m², against a bar of 0.45 and 1.44 for predicting no change", "least_change_taken_as_resolved": "1.45 J/m²"}, "contact potential": {"bar": "missed, with an error in a change of 0.41 eV, against a bar of 0.30 and 0.82 for predicting no change", "least_change_taken_as_resolved": "0.45 eV"}}}, "warnings": ["r²SCAN often makes a magnetic metal's moments too large, as it may MnIr's.", "Nothing tests how far the two crystals would react in time, or whether this interface could be grown. Other faces, endings or oxygen contents can give very different values."], "substrate": {"formula": "Ni3Si", "space_group": "Pm-3m", "lattice_lengths_A": [3.458, 3.458, 3.458], "face": "(110)", "cells_in_the_ending": 1, "outer_planes_before_relaxing": "Ni₂, NiSi at 1.2 Å, Ni₂ at 2.4 Å", "on_the_relaxed_bare_face": "each element's outermost atom lies at a depth of 0.0 Å for Ni and 1.1 Å for Si", "bare_work_function_eV": 4.46}, "film": {"formula": "MnIr", "space_group": "P4/mmm", "lattice_lengths_A": [2.728, 2.728, 3.598], "face": "(110)", "cells_in_the_ending": 1, "outer_planes_before_relaxing": "MnIr, MnIr at 1.9 Å", "on_the_relaxed_bare_face": "each element's outermost atom lies at a depth of 0.0 Å for Mn and 0.1 Å for Ir", "note": "The lattice lengths are the unstrained crystal's, and the bare levels the strained film's.", "bare_work_function_eV": 4.96}, "fit": "4 cells of MnIr(110) on 3 of Ni₃Si(110), with [001] along [001], in 50.7 Å² and 108 atoms; the film is strained by −3.9% and −4.9% in the plane and +4.9% along its normal", "values": {"work_of_separation_J_per_m2": 4.65, "shortest_distance_across_A": 2.35, "contact_potential_eV": 0.5}, "standard_errors": {"work_of_separation_J_per_m2": 0.08, "contact_potential_eV": 0.25, "shortest_distance_across_A": 0.01}, "definitions": {"work_of_separation_J_per_m2": "The energy to part the interface into two relaxed slabs, with the film still strained.", "shortest_distance_across_A": "The shortest distance between an atom of the substrate and one of the film.", "contact_potential_eV": "The film's work function less the substrate's, on the bare faces that join.", "standard_errors": "Rough allowances for tied endings, a field in a slab, charge in r²SCAN's bands or a semimetal's gap on the k-mesh. They aren't statistical, and leave out the method's own error."}, "search": ["the learned potential PET-MAD, with D3's dispersion, relaxed 30 placings of 3 pairs of endings, and has a work of separation of 4.86 J/m² for this one", "Ni₃Si ends, before relaxing and in one cell of its face, in Ni₂, NiSi at 1.2 Å, Ni₂ at 2.4 Å", "MnIr ends, before relaxing and in one cell of its face, in MnIr, MnIr at 1.9 Å", "MnIr's (110) is (100) on the fcc-like axes that are often used for it", "the potential has no spin, and was given V in place of Mn", "in the search, magnetic MnIr kept its bulk's structure throughout"], "other_endings": ["in the same DFT with Ni₃Si ending in Ni, NiSi at 1.2 Å, Ni₂ at 2.4 Å (the cut goes through a plane of Ni₂, and leaves it partly filled, with Ni), which ranks 0.41 J/m² behind: contact potential +0.99 eV and work of separation 4.50 J/m², with a bare work function of 3.97 eV for Ni₃Si and Ir–Si nearest across (its joined cell's furthest atom, of Si, moved 2.36 Å; less sure, for a rearranged joined cell)", "in the same DFT with Ni₃Si ending in NiSi, Ni₂ at 1.2 Å, NiSi at 2.4 Å, which ranks 0.46 J/m² behind: contact potential +0.28 eV and work of separation 4.20 J/m², with a bare work function of 4.68 eV for Ni₃Si and Ir–Si nearest across (its joined cell's furthest atom, of Mn, moved 0.31 Å)", "another pair of endings ties with the first, in this ranking or in the potential's alone, so its values could have come first"], "bonding": "shortest distance across 2.35 Å (Ir–Ni, the film's atom first); contacts within 1.17 times their covalent radii and 0.7 Å of both atoms' shortest: Ir–Ni 15.8 per nm² at 2.35–2.74 Å, Mn–Ni 25.6 per nm² at 2.55–2.78 Å, Mn–Si 2.0 per nm² at 2.84 Å", "magnetism": ["bulk MnIr is antiferromagnetic, with 3.4 µB on Mn, which came lowest from 6 collinear starts in VASP's r²SCAN before it was relaxed, by 252 meV for each magnetic atom; longer and non-collinear orders weren't tried, and the real crystal's may differ", "in our DFT code's spheres, which differ from VASP's, its magnetic atoms nearest the interface have 3.4 to 3.8 µB on Mn, against 3.7 µB on Mn at the bare face; inside the slab they have 3.2 µB on Mn", "MnIr's cells are counted as magnetic ones, and its slab's moments needn't cancel", "with spins started as in the bulk, the joined cell has 5.6 µB, and its parts 0.3"], "moments_of_the_structures_atoms_bohr_magnetons": [0.04, -0.0, 0.01, 0.02, 0.03, -0.0, 0.03, 0.04, 0.05, -0.01, 0.09, 0.08, 0.16, -0.01, 0.24, 0.2, 0.37, -0.01, 0.24, 0.33, 0.02, -0.0, 0.02, 0.02, 0.04, -0.0, 0.04, 0.04, 0.07, -0.01, 0.06, 0.06, 0.09, -0.01, 0.11, 0.11, 0.16, -0.03, 0.21, 0.21, 0.02, -0.0, 0.02, 0.01, 0.03, -0.0, 0.04, 0.03, 0.07, -0.01, 0.08, 0.09, 0.16, -0.01, 0.2, 0.24, 0.16, -0.01, 0.33, 0.24, -0.0, -3.66, 3.41, 0.16, -0.08, -3.18, 3.11, 0.08, -0.13, -3.21, 3.79, 0.13, 0.0, -3.66, 3.41, 0.17, -0.06, -3.19, 3.17, 0.09, -0.12, -3.21, 3.43, 0.09, -0.01, -3.66, 3.41, 0.17, -0.07, -3.19, 3.15, 0.09, -0.16, -3.21, 3.74, 0.09, 0.0, -3.66, 3.41, 0.16, -0.06, -3.18, 3.17, 0.08, -0.12, -3.21, 3.43, 0.13], "structure": {"cell_A": [[3.458, 0.0, 0.0], [0.0, 14.671, 0.0], [0.0, 0.0, 38.4]], "symbols": "Ni Si Ni Ni Ni Si Ni Ni Ni Si Ni Ni Ni Si Ni Ni Ni Si Ni Ni Ni Si Ni Ni Ni Si Ni Ni Ni Si Ni Ni Ni Si Ni Ni Ni Si Ni Ni Ni Si Ni Ni Ni Si Ni Ni Ni Si Ni Ni Ni Si Ni Ni Ni Si Ni Ni Ir Mn Mn Ir Ir Mn Mn Ir Ir Mn Mn Ir Ir Mn Mn Ir Ir Mn Mn Ir Ir Mn Mn Ir Ir Mn Mn Ir Ir Mn Mn Ir Ir Mn Mn Ir Ir Mn Mn Ir Ir Mn Mn Ir Ir Mn Mn Ir", "substrate_atoms": 60, "positions_from_the_learned_potential_A": [[3.46, 0.0, 7.66], [0.0, 2.45, 7.75], [1.73, 3.66, 8.76], [1.73, 1.23, 8.76], [3.46, 2.45, 10.07], [0.0, 0.0, 10.02], [1.73, 1.22, 11.24], [1.73, 3.67, 11.24], [0.0, 0.0, 12.47], [0.0, 2.45, 12.47], [1.73, 3.68, 13.71], [1.73, 1.24, 13.65], [3.46, 2.46, 14.91], [0.0, 14.67, 14.87], [1.73, 1.21, 16.04], [1.73, 3.63, 16.21], [3.46, 14.67, 17.24], [3.46, 2.46, 17.43], [1.73, 3.64, 18.73], [1.73, 1.2, 18.39], [3.46, 4.89, 7.66], [0.0, 7.34, 7.75], [1.73, 8.55, 8.76], [1.73, 6.12, 8.76], [3.46, 7.34, 10.07], [0.0, 4.89, 10.02], [1.73, 6.11, 11.24], [1.73, 8.56, 11.24], [0.0, 4.89, 12.47], [0.0, 7.34, 12.47], [1.73, 8.55, 13.66], [1.73, 6.11, 13.66], [3.46, 7.33, 14.89], [0.0, 4.88, 14.93], [1.73, 6.09, 16.06], [1.73, 8.58, 16.06], [3.46, 4.87, 17.36], [0.0, 7.33, 17.32], [1.73, 8.49, 18.41], [1.73, 6.18, 18.41], [3.46, 9.78, 7.66], [0.0, 12.23, 7.75], [1.73, 13.44, 8.76], [1.73, 11.01, 8.76], [3.46, 12.23, 10.07], [0.0, 9.78, 10.02], [1.73, 11.0, 11.24], [1.73, 13.45, 11.24], [0.0, 9.78, 12.47], [0.0, 12.23, 12.47], [1.73, 13.43, 13.65], [1.73, 10.98, 13.71], [3.46, 12.21, 14.91], [0.0, 9.79, 14.93], [1.73, 11.04, 16.2], [1.73, 13.45, 16.04], [3.46, 9.79, 17.36], [0.0, 12.21, 17.43], [1.73, 13.47, 18.39], [1.73, 11.02, 18.73], [1.73, 14.66, 30.74], [3.46, 12.83, 30.74], [3.46, 14.66, 28.72], [1.73, 12.83, 28.72], [1.73, 14.66, 26.7], [3.46, 12.83, 26.7], [3.46, 14.66, 24.67], [1.73, 12.83, 24.67], [1.73, 14.66, 22.65], [3.46, 12.83, 22.65], [3.46, 14.66, 20.63], [1.73, 12.83, 20.63], [1.73, 10.99, 30.74], [3.46, 9.16, 30.74], [3.46, 10.99, 28.72], [1.73, 9.16, 28.72], [1.73, 10.99, 26.7], [3.46, 9.16, 26.7], [3.46, 10.99, 24.67], [1.73, 9.16, 24.67], [1.73, 10.99, 22.65], [3.46, 9.16, 22.65], [3.46, 10.99, 20.63], [1.73, 9.16, 20.63], [1.73, 7.33, 30.74], [3.46, 5.49, 30.74], [3.46, 7.33, 28.72], [1.73, 5.49, 28.72], [1.73, 7.33, 26.7], [3.46, 5.49, 26.7], [3.46, 7.33, 24.67], [1.73, 5.49, 24.67], [1.73, 7.33, 22.65], [3.46, 5.49, 22.65], [3.46, 7.33, 20.63], [1.73, 5.49, 20.63], [1.73, 3.66, 30.74], [3.46, 1.82, 30.74], [3.46, 3.66, 28.72], [1.73, 1.82, 28.72], [1.73, 3.66, 26.7], [3.46, 1.82, 26.7], [3.46, 3.66, 24.67], [1.73, 1.82, 24.67], [1.73, 3.66, 22.65], [3.46, 1.82, 22.65], [3.46, 3.66, 20.63], [1.73, 1.82, 20.63]], "relaxed_positions_A": [[3.46, 0.0, 7.66], [0.0, 2.45, 7.75], [1.73, 3.66, 8.76], [1.73, 1.23, 8.76], [3.46, 2.45, 10.07], [0.0, 0.0, 10.02], [1.73, 1.22, 11.24], [1.73, 3.67, 11.24], [0.0, 0.0, 12.47], [0.0, 2.45, 12.47], [1.73, 3.68, 13.71], [1.73, 1.23, 13.67], [3.46, 2.46, 14.93], [-0.0, 14.67, 14.9], [1.73, 1.22, 16.09], [1.73, 3.64, 16.19], [3.46, 14.67, 17.31], [3.46, 2.48, 17.47], [1.73, 3.66, 18.7], [1.73, 1.22, 18.47], [3.46, 4.89, 7.66], [0.0, 7.34, 7.75], [1.73, 8.55, 8.76], [1.73, 6.12, 8.76], [3.46, 7.34, 10.07], [0.0, 4.89, 10.02], [1.73, 6.11, 11.24], [1.73, 8.56, 11.24], [0.0, 4.89, 12.47], [0.0, 7.34, 12.47], [1.73, 8.56, 13.67], [1.73, 6.11, 13.67], [3.46, 7.33, 14.9], [-0.0, 4.88, 14.93], [1.73, 6.11, 16.09], [1.73, 8.56, 16.09], [3.46, 4.88, 17.37], [-0.0, 7.33, 17.36], [1.73, 8.51, 18.47], [1.73, 6.15, 18.47], [3.46, 9.78, 7.66], [0.0, 12.23, 7.75], [1.73, 13.44, 8.76], [1.73, 11.01, 8.76], [3.46, 12.23, 10.07], [0.0, 9.78, 10.02], [1.73, 11.0, 11.24], [1.73, 13.45, 11.24], [0.0, 9.78, 12.47], [0.0, 12.23, 12.47], [1.73, 13.44, 13.67], [1.73, 10.99, 13.71], [3.46, 12.21, 14.93], [-0.0, 9.79, 14.93], [1.73, 11.03, 16.19], [1.73, 13.45, 16.09], [3.46, 9.78, 17.37], [-0.0, 12.18, 17.47], [1.73, 13.45, 18.47], [1.73, 11.0, 18.7], [1.73, 14.66, 30.68], [3.46, 12.83, 30.68], [3.46, 14.66, 28.65], [1.73, 12.83, 28.65], [1.73, 14.66, 26.63], [3.46, 12.83, 26.63], [3.46, 14.66, 24.6], [1.73, 12.84, 24.66], [1.73, 14.66, 22.62], [3.46, 12.84, 22.65], [3.46, 14.66, 20.09], [1.73, 12.83, 20.74], [1.73, 11.0, 30.68], [3.46, 9.16, 30.68], [3.46, 11.0, 28.65], [1.73, 9.16, 28.65], [1.73, 11.0, 26.63], [3.46, 9.16, 26.63], [3.46, 10.99, 24.63], [1.73, 9.15, 24.65], [1.73, 11.0, 22.68], [3.46, 9.16, 22.64], [3.46, 11.01, 20.57], [1.73, 9.19, 20.72], [1.73, 7.33, 30.68], [3.46, 5.5, 30.68], [3.46, 7.33, 28.65], [1.73, 5.5, 28.65], [1.73, 7.33, 26.63], [3.46, 5.5, 26.63], [3.46, 7.33, 24.59], [1.73, 5.51, 24.65], [1.73, 7.33, 22.59], [3.46, 5.5, 22.64], [3.46, 7.33, 20.2], [1.73, 5.46, 20.72], [1.73, 3.66, 30.68], [3.46, 1.83, 30.68], [3.46, 3.66, 28.65], [1.73, 1.83, 28.65], [1.73, 3.66, 26.63], [3.46, 1.83, 26.63], [3.46, 3.66, 24.63], [1.73, 1.82, 24.66], [1.73, 3.66, 22.68], [3.46, 1.81, 22.66], [3.46, 3.64, 20.57], [1.73, 1.83, 20.74]], "largest_force_eV_per_A": 0.016}, "run_times": ["structure search with the learned potential PET-MAD and D3 (108 atoms): 183 s on 16 vCPUs (AMD EPYC).", "r²SCAN+rVV10 relaxation of a slab in our DFT code, 7 runs (48 to 108 atoms): 48 to 2,450 s each on 16 vCPUs (AMD EPYC, Intel Xeon).", "r²SCAN+rVV10 single point of a slab in our DFT code, 3 runs (108 atoms): 349 to 923 s each on 60 vCPUs (AMD EPYC, Intel Xeon).", "r²SCAN+rVV10 single point of a slab in our DFT code, 4 runs (48 to 60 atoms): 19 to 99 s each on 16 vCPUs (AMD EPYC, Intel Xeon)."]}